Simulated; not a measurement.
{"step": "SiH4* → SiH3* + H*", "face": "CoSi₂(110)", "about": "Part of a network of reactions for the thermal atomic layer deposition of CoSi2 on itself. The slab was cut from the crystal at rev-vdW-DF2's lattice (a = 5.349 Å), and is 7.6 Å thick, with its lowest 60% of atoms held and Co and Si outermost. In rev-vdW-DF2 its surface energy is 16% above that of the lowest face that was tried, (111), at chemical potentials midway between those of the film's equilibria with its two neighbouring solids. In rev-vdW-DF2's tests of this slab with Cl, CO and an adatom, a finer k-mesh than the energies' moved an energy of adsorption by up to 0.03 eV (1.8%), a wider cell (where the site was the same) by 0.02 eV (1.3%), and more held layers by 0.03 eV (1.8%), where the percentages are of those energies' mean size.", "method": "Plane-wave PAW DFT in our DFT code. rev-vdW-DF2 made the structures and vibrations, from starts that learned potentials proposed, and r²SCAN+rVV10, optB88-vdW and RPBE are single points on those structures. optB88-vdW is close kin to rev-vdW-DF2, so their agreement shows little, and RPBE has no dispersion, so it binds large fragments too weakly. A star marks what is adsorbed. Each fragment is alone in its cell on a clean face, where a film that grows is crowded and rough. Energies are electronic, with no zero-point energy unless they say so. The slab is Co30Si60, with its lowest 54 atoms held, in a cell of 1.21 nm² by 25 Å, with a dipole correction. Its k-mesh is 2×2 shifted for structures and 3×3 shifted for energies, which are extrapolated from a Gaussian smearing of 0.2 eV. Each energy had a search for lower electronic states. rev-vdW-DF2's also tested for a magnet, and the other methods have spin only where it found one. Wavenumbers are with the slab held still, so by the reduced mass the stretch of a bond to one of its atoms is too low, by up to about half where that atom is much the lighter. Reactants and products are each at their lowest found, and apart, from runs that aren't among those timed here. For a metal complex that any cycle doses, a whole silane, H2, O2, O3 and N2O, that is only among the forms in which it lands from the gas. Free molecules and solids were relaxed in rev-vdW-DF2 too, in cells and meshes of their own, and each method has one cutoff for them and the slab. Atoms count as bonded within 1.22 times the sum of their covalent radii plus 0.1 Å, and hollows of different stacking aren't told apart.", "search": "The learned potential PET-MAD began 36 scans and 80 guesses with the bonds half made, and refined the lowest, which it also tried at 24 other places. Another learned potential climbed from 32 copies of the lowest tops. DFT tried 3 of the lowest paths, and a lower one may exist. Moves between sites and conformers are taken to be faster than the step. One calculator jumped between all these structures, which is the likely cause of any warning on its trajectory's energy.", "known_errors": ["Against 15 barriers of small molecules on Ru, Rh, Ir and NiAl, derived from measurements (three are those of functionals that match molecular beams, one of them RPBE), the mean absolute error was 0.41 eV (46% of the mean size) in rev-vdW-DF2, 0.50 (55%) in r²SCAN+rVV10, 0.35 (39%) in optB88-vdW and 0.16 (18%) in RPBE. On average rev-vdW-DF2 put the 7 from the gas 0.56 eV (77%) too low, the 5 splittings on the surface 0.29 eV (31%) too low and the 3 recombinations 0.28 eV (22%) too high. In rev-vdW-DF2, 29 differences between them of over 0.2 eV (0.87 on average) were 58% off, and 86% had the right sign. So rev-vdW-DF2 missed our pass mark (0.2 eV and 25%, with differences under 50% off and 85% right in sign). RPBE met it. Trends between faces are barely tested. No measured case had a halogen, a precursor or a large ligand, or was on Mo or a silicide.", "A random 162 steps were searched again on PET-MAD alone, about three times as hard and from another seed. In rev-vdW-DF2 its top was over 0.1 eV lower (about 14% of a typical barrier) in 24, and that much higher in 11. Only 10 of the lower ones were converged saddles that lead to the products, and those were at most 0.5 eV lower.", "As a test of the program alone, VASP made r²SCAN+rVV10 single points on the same structures for 1099 steps of smaller fragments without spin. Its barriers differed from our DFT code's by a mean 0.004 eV (0.6% of their mean size), and by at most 0.03."], "outcome": "On the lowest proposed path DFT found no saddle, and its start relaxed straight to the products. The top is no stationary point: DFT relaxed it with its reacting coordinates held where PET-MAD's path was highest, and with springs on any other bond within the adsorbate that was about to part.", "in_rev-vdW-DF2": {"apart": {"H*": "H to 1 Co and 1 Si", "SiH3*": "Si to 1 Co and 1 Si; H to 1 Co"}, "along_the_path": {"top": {"eV_against_the_top_on_the_structures_mesh": 0.0, "parting_Si1–H5_Å": 1.48, "bonded": "no bond to the slab"}, "after": {"eV_against_the_top_on_the_structures_mesh": -0.66, "parting_Si1–H5_Å": 2.49, "bonded": "Si to 1 Co; H to 1 Co and 1 Si"}}, "at_the_top": {"bonds_to_the_slab_Å": "none, and the nearest contact is 3.40 Å", "own_bonds_Å": {"Si1–H2": 1.49, "Si1–H3": 1.49, "Si1–H4": 1.49, "Si1–H5": 1.48}, "bader_charge_e": -0.02, "bader_charges_e": {"Si1": 2.62, "H2": -0.66, "H3": -0.66, "H4": -0.66, "H5": -0.67}, "work_function_eV": {"clean": 5.09, "with_it": 5.04}, "largest_move_of_a_slab_atom_Å": 0.02, "wavenumbers_cm-1": "78i 25 37 49 66 115 872 879 881 938 940 2161 2169 2176 2209", "structure_Å": "Si1 0.00 0.00 3.73; H2 -0.04 0.13 5.21; H3 0.41 -1.38 3.36; H4 0.98 0.97 3.16; H5 -1.34 0.28 3.16"}}, "notes": ["SiH4* has no energy, as it relaxed to SiH3* + H*."], "doubts": ["Some of these results are doubtful; see the notes after them."], "notes_on_the_results": {"doubts": ["On PET-MAD the molecule broke as it landed in 30 of 32 tries, so it probably also has a faster way to split than this one."]}, "run_times": ["a search for a fragment's poses with the learned potential PET-MAD (95 atoms): 459 s on 16 vCPUs (Intel Xeon).", "a search for a step's saddles with the learned potential PET-MAD (95 atoms): 4,660 s on 16 vCPUs (Intel Xeon).", "rev-vdW-DF2 search for a saddle and its ends in our DFT code, with the learned potential PET-MAD choosing the steps (95 atoms): 1,172 s on 16 vCPUs (AMD EPYC).", "rev-vdW-DF2 relaxation of a slab in our DFT code (90 atoms): 25 s on 16 vCPUs (AMD EPYC).", "rev-vdW-DF2 single point on a slab in our DFT code, with a search for lower electronic states, 3 runs (90 to 95 atoms): 59 to 528 s each on 16 vCPUs (AMD EPYC, Intel Xeon).", "r²SCAN+rVV10 single point on a slab in our DFT code, with a search for lower electronic states, 2 runs (90 to 95 atoms): 132 to 360 s each on 16 vCPUs (AMD EPYC, Intel Xeon).", "optB88-vdW single point on a slab in our DFT code, with a search for lower electronic states, 2 runs (90 to 95 atoms): 42 to 154 s each on 16 vCPUs (AMD EPYC, Intel Xeon).", "RPBE single point on a slab in our DFT code, with a search for lower electronic states, 2 runs (90 to 95 atoms): 38 to 71 s each on 16 vCPUs (AMD EPYC, Intel Xeon).", "searches for saddles and their ends with a learned potential, and not DFT (95 atoms): 23 s on one shared H100.", "rev-vdW-DF2 force constants of an adsorbate by finite differences in our DFT code (95 atoms): 1,070 s on 16 vCPUs (Intel Xeon)."]}